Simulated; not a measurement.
{"material": "amorphous Al₃₈Zr₃₅Si₂₇ oxide", "family": "optical oxide films and glasses", "design": {"base": "Al", "second": "Zr", "second_percent": 35, "third": "Si", "third_percent": 27, "fourth": null, "fourth_percent": 0}, "nominal_atomic_percent": {"Al": 13.52, "O": 64.41, "Si": 9.61, "Zr": 12.46}, "method": "One cell of this glass, which learned potentials quenched from the melt and DFT then relaxed. One cell's values scatter about the glass's. Springs kept the hot anions from pairing. So fast a quench leaves more disorder than a real glass has, and the composition may really crystallise or unmix. VASP then calculated the cells in r²SCAN+rVV10 at one k-point, without spin. A cell counts as relaxed if no force is over 0.15 eV/Å. A learned potential proposes how the ions follow a strain or a field, and directions in which it slides are pinned. That can leave one cell's modulus a fifth too high. The moduli are Voigt's averages, an upper bound. Neighbours are counted within 1.32 times the cation's usual distance to its three nearest anions, and their means are over the cations. The mean bond length averages each kind of bond's median. The formation energy is from the elements' crystals and molecules, whose runs had their own cutoff and k-meshes, with no correction. The electrons' responses are plain r²SCAN's. The spectrum is of independent electrons on a finer mesh, with the empty bands raised by HSE06's shift. Tauc's line is fitted where α is 30,000 to 200,000 per cm, and no gap is given where it ends well below the cells' lowest transitions. The index is at 633 nm, from ε∞ in a finite field, with that spectrum's dispersion.", "check_against_measurements": {"summary": "Against measurements on dense films and bulk glasses of oxides and oxynitrides, this method's mean error, and its root-mean-square error in a change, were: density 1% low and 5% (45 cases); Young's modulus 18% low and 21% (29 cases); index 1% high and 3% (34 cases); dielectric constant κ 3% low and 37% (76 cases); Tauc gap 13% low and 23% (31 cases, and 1 with no value). Over amorphous materials of all sorts, they were 1% high and 2% for 50 bond lengths, and 1% high and 13% for 53 coordination numbers. No formation energy or thermal conductivity was compared.", "properties": {"density": {"bar": "met", "least_change_taken_as_resolved": "12%"}, "Young's modulus": {"bar": "missed, with an error in a change of 21% (23% among films), against a bar of 11% and 64% for predicting no change", "least_change_taken_as_resolved": "26%"}, "refractive index": {"bar": "missed, with an error in a change of 4.1% among films, against a bar of 3.5% and 19% for predicting no change", "least_change_taken_as_resolved": "7%"}, "dielectric constant κ": {"bar": "missed, with an error in a change of 37% (45% among films), against a bar of 15% and 90% for predicting no change", "least_change_taken_as_resolved": "57%"}, "Tauc gap": {"bar": "missed, with an error in a change of 23%, against a bar of 9% and 39% for predicting no change", "least_change_taken_as_resolved": "26%"}, "mean bond length": {"bar": "missed, with an error in a change of 2.7% among films, against a bar of 2% and 22% for predicting no change", "least_change_taken_as_resolved": "4%"}, "mean coordination number": {"bar": "missed, with an error in a change of 13% (15% among films), against a bar of 10% and 69% for predicting no change", "least_change_taken_as_resolved": "17%"}}}, "known_limit": "In the comparison with measurements, five of nine films with much La or Zr had a calculated κ of 1.6 to 1.8 times the measured one, though two of LaLuO₃ had a third too little. So a rise in κ that comes from adding either may not be real.", "atoms_in_the_cell": {"Al": 14, "O": 65, "Si": 9, "Zr": 13}, "density_g_per_cm3": 3.995, "youngs_modulus_gpa": 123.617, "mean_coordination": 5.028, "mean_bond_length_angstrom": 1.914, "formation_energy_ev_per_atom": -3.316, "static_dielectric_constant": 12.807, "refractive_index": 1.86, "tauc_gap_ev": 5.498, "bulk_modulus_gpa": 104.269, "shear_modulus_gpa": 47.457, "electronic_dielectric_constant": 3.379, "hse06_gap_between_levels_at_gamma_ev": 5.044, "failures": [], "structure_from_the_learned_potential": {"cubic_cell_side_angstrom": 10.604, "positions_angstrom": {"Al": [[3.335, 5.735, 5.601], [8.414, 4.459, 4.08], [5.486, 5.969, 3.938], [9.487, 2.103, 2.284], [5.649, 6.815, 6.882], [0.207, 1.734, 7.362], [9.601, 10.231, 8.556], [8.043, 7.422, 4.425], [2.88, 4.076, 1.535], [4.797, 0.812, 3.925], [3.541, 6.985, 2.323], [0.594, 3.926, 5.816], [7.285, 1.692, 6.962], [6.82, 7.163, 1.501]], "O": [[5.793, 2.58, 6.446], [3.787, 10.335, 7.146], [3.926, 6.661, 6.928], [8.615, 8.796, 7.968], [2.913, 8.636, 2.831], [8.1, 0.061, 9.521], [8.525, 3.503, 2.575], [3.651, 5.701, 9.774], [5.234, 10.368, 10.016], [5.333, 10.161, 4.999], [3.773, 6.472, 4.072], [8.824, 4.029, 10.039], [3.75, 7.935, 0.626], [0.851, 7.865, 0.817], [1.217, 5.432, 8.948], [10.15, 1.348, 9.002], [3.0, 3.989, 7.681], [1.56, 10.472, 0.807], [0.31, 10.375, 7.092], [6.424, 0.223, 7.417], [9.267, 6.359, 9.609], [2.318, 5.685, 2.021], [5.54, 10.192, 2.196], [0.361, 7.778, 7.495], [1.852, 3.0, 2.492], [10.338, 2.159, 0.732], [2.603, 8.059, 8.964], [2.42, 8.439, 5.545], [8.955, 1.177, 6.45], [9.066, 6.112, 3.907], [3.32, 0.573, 2.927], [10.272, 3.606, 7.307], [6.421, 5.205, 7.443], [9.665, 9.763, 1.595], [7.774, 3.974, 5.749], [1.873, 1.54, 8.347], [5.91, 8.557, 7.113], [10.227, 5.432, 1.339], [10.323, 1.447, 3.648], [8.058, 1.319, 1.516], [8.076, 10.426, 3.944], [7.117, 8.545, 0.409], [6.239, 2.224, 0.084], [9.16, 8.457, 5.455], [5.945, 1.991, 3.443], [5.322, 6.75, 2.27], [4.569, 3.936, 1.733], [2.351, 3.609, 10.392], [6.49, 6.893, 5.182], [5.397, 7.517, 9.207], [4.618, 2.02, 8.661], [8.899, 6.295, 6.891], [10.225, 4.067, 4.39], [4.912, 4.73, 5.357], [1.746, 5.101, 5.27], [6.7, 4.788, 3.486], [7.527, 5.7, 0.917], [1.091, 10.118, 4.221], [0.78, 7.494, 3.75], [7.591, 8.031, 2.856], [7.766, 2.722, 8.286], [1.239, 2.223, 5.897], [0.026, 9.338, 9.681], [3.571, 1.299, 0.337], [3.601, 1.736, 5.054]], "Si": [[2.607, 4.655, 9.105], [1.828, 8.667, 4.049], [3.899, 7.303, 9.721], [4.975, 1.41, 10.069], [6.18, 4.129, 6.179], [0.317, 9.387, 0.72], [5.318, 9.967, 6.555], [8.981, 5.39, 0.339], [9.42, 7.797, 6.945]], "Zr": [[8.436, 1.961, 10.161], [6.363, 3.251, 2.104], [0.45, 5.634, 3.216], [1.86, 1.582, 3.869], [9.67, 10.584, 4.944], [0.545, 7.161, 9.571], [8.597, 4.605, 7.97], [3.479, 2.106, 7.073], [7.607, 9.95, 2.048], [2.057, 9.148, 7.281], [3.797, 9.988, 1.325], [1.455, 1.69, 10.355], [6.67, 9.187, 9.11]]}}, "structure_relaxed_by_dft": {"cubic_cell_side_angstrom": 10.589, "positions_angstrom": {"Al": [[3.317, 5.744, 5.599], [8.406, 4.454, 4.081], [5.469, 5.971, 3.94], [9.487, 2.118, 2.285], [5.638, 6.801, 6.896], [0.203, 1.726, 7.344], [9.588, 10.215, 8.548], [8.031, 7.411, 4.425], [2.872, 4.076, 1.529], [4.814, 0.765, 3.859], [3.535, 6.984, 2.319], [0.592, 3.923, 5.813], [7.276, 1.699, 6.941], [6.806, 7.162, 1.506]], "O": [[5.778, 2.569, 6.424], [3.792, 10.322, 7.143], [3.917, 6.643, 6.94], [8.603, 8.783, 7.954], [2.913, 8.634, 2.826], [8.092, 0.053, 9.521], [8.517, 3.516, 2.568], [3.641, 5.687, 9.766], [5.226, 10.347, 10.005], [5.319, 10.119, 4.978], [3.755, 6.478, 4.069], [8.798, 4.02, 10.032], [3.759, 7.926, 0.621], [0.852, 7.847, 0.825], [1.197, 5.405, 8.935], [10.135, 1.343, 8.987], [2.996, 3.974, 7.67], [1.57, 10.449, 0.8], [0.292, 10.354, 7.079], [6.428, 0.223, 7.393], [9.24, 6.35, 9.577], [2.321, 5.688, 2.003], [5.52, 10.218, 2.231], [0.363, 7.763, 7.491], [1.832, 3.026, 2.497], [10.328, 2.151, 0.729], [2.604, 8.048, 8.955], [2.429, 8.427, 5.55], [8.948, 1.195, 6.44], [9.057, 6.106, 3.897], [3.301, 0.587, 2.892], [10.257, 3.6, 7.303], [6.408, 5.19, 7.432], [9.653, 9.755, 1.599], [7.761, 3.961, 5.739], [1.877, 1.517, 8.326], [5.898, 8.543, 7.11], [10.226, 5.432, 1.314], [10.308, 1.441, 3.642], [8.052, 1.328, 1.531], [8.05, 10.414, 3.951], [7.096, 8.542, 0.42], [6.234, 2.201, 0.099], [9.152, 8.445, 5.443], [5.951, 2.0, 3.462], [5.312, 6.745, 2.274], [4.561, 3.923, 1.723], [2.35, 3.596, 10.377], [6.48, 6.883, 5.187], [5.414, 7.474, 9.188], [4.63, 2.016, 8.632], [8.872, 6.284, 6.862], [10.208, 4.056, 4.387], [4.884, 4.727, 5.348], [1.735, 5.103, 5.268], [6.686, 4.788, 3.495], [7.513, 5.697, 0.924], [1.099, 10.108, 4.22], [0.781, 7.482, 3.752], [7.578, 8.028, 2.859], [7.744, 2.718, 8.277], [1.24, 2.226, 5.889], [0.028, 9.321, 9.669], [3.564, 1.301, 0.327], [3.605, 1.696, 5.035]], "Si": [[2.599, 4.642, 9.091], [1.83, 8.653, 4.053], [3.907, 7.286, 9.699], [4.969, 1.409, 10.043], [6.159, 4.121, 6.159], [0.321, 9.372, 0.724], [5.314, 9.95, 6.538], [8.964, 5.386, 0.336], [9.409, 7.781, 6.93]], "Zr": [[8.42, 1.957, 10.149], [6.362, 3.253, 2.111], [0.452, 5.62, 3.211], [1.861, 1.584, 3.864], [9.655, 10.572, 4.939], [0.548, 7.14, 9.567], [8.579, 4.6, 7.966], [3.486, 2.098, 7.042], [7.594, 9.952, 2.049], [2.05, 9.152, 7.28], [3.783, 9.976, 1.307], [1.453, 1.685, 10.329], [6.671, 9.17, 9.09]]}}, "run_times": ["melt and quench on the learned potential PET-MAD-S 1.6 (with VASP's single points, to correct its pressure), 6 runs (101 to 104 atoms): 5,518 to 9,767 s each on 4 vCPUs (AMD EPYC).", "r²SCAN+rVV10 relaxation in VASP, 6 runs (101 to 104 atoms): 254 to 1,478 s each on 16 vCPUs (AMD EPYC).", "r²SCAN response to a field in VASP, 4 runs (101 to 104 atoms): 679 to 2,104 s each on 16 vCPUs (AMD EPYC, Intel Xeon).", "r²SCAN+rVV10 force constants in VASP, 4 runs (101 to 104 atoms): 412 to 909 s each on 16 vCPUs (AMD EPYC).", "r²SCAN+rVV10 elastic constants in VASP, 6 runs (101 to 104 atoms): 850 to 2,425 s each on 16 vCPUs (AMD EPYC, Intel Xeon).", "HSE06 levels in VASP, 4 runs (101 to 104 atoms): 140 to 198 s each on 16 vCPUs (AMD EPYC, Intel Xeon).", "r²SCAN optical spectrum in VASP, 4 runs (101 to 104 atoms): 480 to 804 s each on 16 vCPUs (AMD EPYC, Intel Xeon)."]}